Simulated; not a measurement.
{"formula": "Rb2SeBr6", "space_group": "Fm-3m", "property": "orbital make-up of the electronic states", "method": {"name": "r²SCAN+rVV10, with Löwdin's projections of the states", "program": "our DFT code", "known_error": "In our tests on 61 crystals, our DFT code and VASP agreed within 0.05 eV on a centre and 1 point on a share nine times in ten, but another choice of orbitals often changes a share by 10 to 60% of itself, and typically moves a centre by 0.1 eV, or by 0.3 for an early metal's d and 0.7 for a metal's p."}, "notes": ["Our DFT code projects the states on free atoms' orbitals, made orthogonal by Löwdin's method, and our own script averages over energy, so counts and shares are approximate.", "A shell's centre is the mean energy of the middle 80% of its filled states, over all its element's atoms, and its marks are the means around their 10% and 90% points. Its count includes its share of the bonds, so a formally empty shell has one too.", "Energies are from the valence-band top, and states are counted down to −17 eV. A shell may have gaps between its marks, so its centre is a mean and needn't be a level. Weight in a distant band can pull a mark far out, and the centre too.", "The shares of the highest filled and the lowest empty state are means over any states that are degenerate with them. Those within 0.3 eV can differ, since a flatter band nearby can outweigh that state.", "The rest of the states lies in shells that aren't named, such as most elements' outer s, or in no orbital, as between the atoms. Most metals' empty p shells aren't projected on, so their neighbours' counts and shares take in part of that weight.", "These states are calculated without spin–orbit coupling, which would split Br 4p, Rb 4p and Se 4p.", "The remaining notes are on the crystal's structure and ground state.", "The gap of a halide in r²SCAN+rVV10 is typically 25 to 35% too narrow, by our tests."], "values": {"filled_shells": {"Rb 4p": {"electrons_per_atom": 6.0, "centre_eV": -9.26, "lower_mark_eV": -9.3, "upper_mark_eV": -9.2}, "Se 4p": {"electrons_per_atom": 3.2, "centre_eV": null, "lower_mark_eV": null, "upper_mark_eV": -4.0}, "Br 4p": {"electrons_per_atom": 5.4, "centre_eV": -1.31, "lower_mark_eV": -3.6, "upper_mark_eV": -0.3}}, "shares_within_0.3_eV_of_the_valence_band_top_percent": {"Br 4p": 95, "the rest": 5}, "shares_within_0.3_eV_of_the_conduction_band_bottom_percent": {"Se 4p": 47, "Br 4p": 45, "the rest": 7}, "shares_of_the_highest_filled_state_percent": {"Br 4p": 100}, "shares_of_the_lowest_empty_state_percent": {"Se 4p": 50, "Br 4p": 43, "the rest": 8}}, "structure": {"cell": {"a": 10.466}, "sites": [["Rb", "8c", 0.25, 0.25, 0.25], ["Se", "4a", 0, 0, 0], ["Br", "24e", 0.2464, 0, 0]], "relaxed_in": "r²SCAN+rVV10", "starting_structure": "a calculated one, made by putting other elements into a structure from the Materials Project or the Crystallography Open Database and relaxing it with the learned potential PET-OMat"}, "ground_state": {"method": "r²SCAN+rVV10", "program": "our DFT code", "energy_above_hull_meV_per_atom": 0, "magnetic_order": "none"}, "notes_on_the_results": {"notes": ["Part of Se 4p lies far down, among the s bands, which pull its lower mark down to −11.0 eV, and can pull its centre too, which comes out at −4.97 eV, so neither is given as a value.", "The highest energy at which Rb 4p holds most of the states is −9.20 eV, and the next band begins 4.15 eV above that.", "The remaining notes are on the crystal's structure and ground state.", "The crystal's relaxation began in space group I4/m with 9 atoms in the primitive cell, and ended within 0.03 Å of the higher symmetry of space group Fm-3m."]}, "run_times": {"this_property": ["Our DFT code, r²SCAN+rVV10 single point with density of states (9 atoms, 5×5×5 k-mesh, 11×11×11 k-mesh for the density of states): 13 s on 16 vCPUs (AMD EPYC)."]}}